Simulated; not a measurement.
{"formula": "SrZn2AlGe", "space_group": "Imm2", "property": "surface energy and work function", "of": {"face": "(0 0 1)", "terminations": ["Sr, with Ge at 1.23 Å beneath it as cut", "Zn, with ZnAl at 1.44 Å beneath it as cut"]}, "method": {"name": "r²SCAN on a slab", "program": "dft", "known_error": "In our r²SCAN tests, work functions were 0.2 eV too low on average and up to 0.7 (37 faces of 16 crystals), and five elements' mean surface energies within 21% of measurement; compounds' are untested."}, "notes": ["The surface stress is rough: in our test on one face of a metal, it went from 0.8 to 1.9 N/m with the mesh and the thickness.", "The cut breaks 33.3 Sr–Zn (3.28 to 3.50 Å), 11.1 Sr–Al (3.48 Å) and 5.6 Zn–Ge (2.55 Å) bonds per nm², for the two new faces together.", "The slab's two sides differ, so its energy and stress are their means, and any pair of numbers is in the order of the terminations.", "The slab is bare and stoichiometric. A learned potential (PET-OMat) chose its cut and starting positions, from which r²SCAN relaxed it, with its middle held. A reconstruction may have been missed, and no other thickness was tried."], "values": {"mean_surface_energy_J_per_m2": 1.07, "work_function_eV": [2.25, 3.73], "mean_tensile_surface_stress_averaged_over_directions_N_per_m": 0.1, "outer_atoms_move_out_from_slab_middle_A": [{"Sr": -0.19}, {"Zn": -0.15}]}, "structure": {"cell": {"a": 4.198, "b": 4.29, "c": 11.145}, "sites": [["Sr", "2a", 0, 0, 0], ["Zn", "2a", 0, 0, 0.3808], ["Zn", "2b", 0, 0.5, 0.7517], ["Al", "2b", 0, 0.5, 0.2513], ["Ge", "2a", 0, 0, 0.61]], "relaxed_in": "r²SCAN", "starting_structure": "a calculated one from the Alexandria database", "slab": {"atoms": 15, "thickness_A": 16.7, "surface_cell": {"a": 4.2, "b": 4.29, "gamma": 90.0}}}, "ground_state": {"method": "r²SCAN", "program": "dft", "energy_above_hull_meV_per_atom": 11, "magnetic_order": "none"}, "notes_on_the_results": {"notes": ["Another cut of this face gives 1.18 J/m², as the mean of its two sides."]}, "run_times": {"this_property": ["The learned potential PET-OMat, first guess at the structure, which DFT may not use (5 atoms): 9 s on 4 vCPUs (AMD EPYC).", "The learned potential PET-OMat, screening and relaxations of candidate slabs, 3 runs (at most 112 atoms): from 21 s (1 face) to 2.0 min (12 faces) on 16 vCPUs, summing to 3.1 min.", "r²SCAN relaxation in a fixed cell, 5 runs (cell with vacuum): from 27 s (15 atoms, 81 k-points, 5 steps) to 1.8 min (30 atoms, 36 k-points, 8 steps) on 16 vCPUs, summing to 5.4 min.", "r²SCAN single point, 8 runs: from 21 s (15 atoms, 169 k-points, cell with vacuum) to 1.9 min (40 atoms, 63 k-points, cell with vacuum) on 16 vCPUs (AMD EPYC), summing to 7.3 min.", "r²SCAN single point, 2 runs (5 atoms): 55 s (2,025 k-points) and 55 s (2,028 k-points) on 4 vCPUs (AMD EPYC).", "Together these used 4.3 vCPU-hours.", "These runs were for 5 cuts of its faces together."]}}